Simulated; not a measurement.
{"formula": "C12H16ClN3O2S", "space_group": "P-1", "property": "electric field gradients and quadrupole couplings", "method": {"name": "r²SCAN+rVV10", "program": "dft", "known_error": "In our tests on 74 crystals, 83 quadrupole couplings of various elements lay typically 10% from the measured ones, and within 25% four times in five, though small ones can be far off."}, "notes": ["The gradients are for atoms at rest. Vzz is the tensor's principal value of largest size. A coupling is the size of eQVzz/h, for the isotope's tabulated quadrupole moment Q (Stone, IAEA, INDC(NDS)-0833, 2021). A site's number counts its element's sites in the structure's order.", "Our tests had no ²H, and no ¹⁴N in a molecule. Where water or a CH₃, NH₃ or NH₄ group turns, a measured coupling is an average, and can be far smaller.", "The remaining notes are on the crystal's structure and ground state.", "In a crystal of molecules, the gap in r²SCAN+rVV10 was typically 35 to 45% narrower than by G₀W₀ in our tests."], "caution": "Some of these results are doubtful; see the notes after them.", "structure": {"cell": {"a": 6.827, "b": 7.334, "c": 14.477, "alpha": 94.85, "beta": 91.39, "gamma": 114.36}, "sites": [["C", "2i", 0.0148, 0.0204, 0.2777], ["C", "2i", 0.0464, 0.9332, 0.6356], ["C", "2i", 0.0856, 0.915, 0.1227], ["C", "2i", 0.1102, 0.2997, 0.0143], ["C", "2i", 0.1141, 0.1913, 0.4306], ["C", "2i", 0.1928, 0.5682, 0.2496], ["C", "2i", 0.2328, 0.0944, 0.256], ["C", "2i", 0.2668, 0.5267, 0.1554], ["C", "2i", 0.2959, 0.7571, 0.4092], ["C", "2i", 0.3304, 0.2677, 0.4107], ["C", "2i", 0.3769, 0.7136, 0.3165], ["C", "2i", 0.3895, 0.2209, 0.3241], ["H", "2i", 0.0695, 0.6328, 0.8905], ["H", "2i", 0.0715, 0.2296, 0.4988], ["H", "2i", 0.0728, 0.6301, 0.2408], ["H", "2i", 0.1115, 0.4262, 0.28], ["H", "2i", 0.2141, 0.9914, 0.62], ["H", "2i", 0.1841, 0.8268, 0.3993], ["H", "2i", 0.2238, 0.8405, 0.0091], ["H", "2i", 0.2107, 0.6183, 0.4414], ["H", "2i", 0.3488, 0.6676, 0.1239], ["H", "2i", 0.3838, 0.4613, 0.162], ["H", "2i", 0.4273, 0.8592, 0.4581], ["H", "2i", 0.455, 0.3629, 0.4627], ["H", "2i", 0.4537, 0.6798, 0.9636], ["H", "2i", 0.4601, 0.8541, 0.285], ["H", "2i", 0.4858, 0.8379, 0.8958], ["H", "2i", 0.4952, 0.6505, 0.3269], ["O", "2i", 0.2866, 0.3255, 0.9846], ["O", "2i", 0.38, 0.7532, 0.9363], ["N", "2i", 0.083, 0.3871, 0.0952], ["N", "2i", 0.0803, 0.8282, 0.0358], ["N", "2i", 0.2688, 0.0324, 0.1685], ["S", "2i", 0.1489, 0.1279, 0.8185], ["Cl", "2i", 0.3411, 0.6786, 0.6995]], "relaxed_in": "r²SCAN+rVV10", "starting_structure": "a measured one from the Crystallography Open Database"}, "values": {"sites": {"C1": {"Vzz_1e21_V_per_m2": -2.13, "asymmetry": 0.09}, "C2": {"Vzz_1e21_V_per_m2": 2.35, "asymmetry": 0.28}, "C3": {"Vzz_1e21_V_per_m2": -1.42, "asymmetry": 0.82}, "C4": {"Vzz_1e21_V_per_m2": 2.21, "asymmetry": 0.74}, "C5": {"Vzz_1e21_V_per_m2": 2.52, "asymmetry": 0.05}, "C6": {"Vzz_1e21_V_per_m2": -0.54, "asymmetry": 0.86}, "C7": {"Vzz_1e21_V_per_m2": -1.65, "asymmetry": 0.56}, "C8": {"Vzz_1e21_V_per_m2": 3.2, "asymmetry": 0.13}, "C9": {"Vzz_1e21_V_per_m2": 0.48, "asymmetry": 0.33}, "C10": {"Vzz_1e21_V_per_m2": 2.22, "asymmetry": 0.29}, "C11": {"Vzz_1e21_V_per_m2": -0.49, "asymmetry": 0.64}, "C12": {"Vzz_1e21_V_per_m2": 3.14, "asymmetry": 0.97}, "H1": {"Vzz_1e21_V_per_m2": 3.19, "asymmetry": 0.22, "isotope": "2H", "quadrupole_coupling_size_MHz": 0.22, "highest_NQR_line_MHz": 0.177}, "H2": {"Vzz_1e21_V_per_m2": 2.9, "asymmetry": 0.07, "isotope": "2H", "quadrupole_coupling_size_MHz": 0.201, "highest_NQR_line_MHz": 0.154}, "H3": {"Vzz_1e21_V_per_m2": 2.68, "asymmetry": 0.03, "isotope": "2H", "quadrupole_coupling_size_MHz": 0.185, "highest_NQR_line_MHz": 0.14}, "H4": {"Vzz_1e21_V_per_m2": 2.7, "asymmetry": 0.02, "isotope": "2H", "quadrupole_coupling_size_MHz": 0.186, "highest_NQR_line_MHz": 0.141}, "H5": {"Vzz_1e21_V_per_m2": 2.91, "asymmetry": 0.07, "isotope": "2H", "quadrupole_coupling_size_MHz": 0.201, "highest_NQR_line_MHz": 0.154}, "H6": {"Vzz_1e21_V_per_m2": 2.79, "asymmetry": 0.03, "isotope": "2H", "quadrupole_coupling_size_MHz": 0.193, "highest_NQR_line_MHz": 0.146}, "H7": {"Vzz_1e21_V_per_m2": 2.62, "asymmetry": 0.22, "isotope": "2H", "quadrupole_coupling_size_MHz": 0.181, "highest_NQR_line_MHz": 0.145}, "H8": {"Vzz_1e21_V_per_m2": 2.78, "asymmetry": 0.02, "isotope": "2H", "quadrupole_coupling_size_MHz": 0.192, "highest_NQR_line_MHz": 0.145}, "H9": {"Vzz_1e21_V_per_m2": 2.64, "asymmetry": 0.07, "isotope": "2H", "quadrupole_coupling_size_MHz": 0.183, "highest_NQR_line_MHz": 0.14}, "H10": {"Vzz_1e21_V_per_m2": 2.67, "asymmetry": 0.07, "isotope": "2H", "quadrupole_coupling_size_MHz": 0.184, "highest_NQR_line_MHz": 0.141}, "H11": {"Vzz_1e21_V_per_m2": 2.83, "asymmetry": 0.02, "isotope": "2H", "quadrupole_coupling_size_MHz": 0.196, "highest_NQR_line_MHz": 0.148}, "H12": {"Vzz_1e21_V_per_m2": 2.94, "asymmetry": 0.07, "isotope": "2H", "quadrupole_coupling_size_MHz": 0.203, "highest_NQR_line_MHz": 0.156}, "H13": {"Vzz_1e21_V_per_m2": 3.77, "asymmetry": 0.12, "isotope": "2H", "quadrupole_coupling_size_MHz": 0.261, "highest_NQR_line_MHz": 0.204}, "H14": {"Vzz_1e21_V_per_m2": 2.7, "asymmetry": 0.01, "isotope": "2H", "quadrupole_coupling_size_MHz": 0.186, "highest_NQR_line_MHz": 0.141}, "H15": {"Vzz_1e21_V_per_m2": 3.35, "asymmetry": 0.12, "isotope": "2H", "quadrupole_coupling_size_MHz": 0.231, "highest_NQR_line_MHz": 0.181}, "H16": {"Vzz_1e21_V_per_m2": 2.71, "asymmetry": 0.02, "isotope": "2H", "quadrupole_coupling_size_MHz": 0.187, "highest_NQR_line_MHz": 0.141}, "O1": {"Vzz_1e21_V_per_m2": -12.4, "asymmetry": 0.67, "isotope": "17O", "quadrupole_coupling_size_MHz": 7.68, "highest_NQR_line_MHz": 2.15}, "O2": {"Vzz_1e21_V_per_m2": -13.4, "asymmetry": 0.79, "isotope": "17O", "quadrupole_coupling_size_MHz": 8.29, "highest_NQR_line_MHz": 2.27}, "N1": {"Vzz_1e21_V_per_m2": -8.47, "asymmetry": 0.23, "isotope": "14N", "quadrupole_coupling_size_MHz": 4.18, "highest_NQR_line_MHz": 3.38}, "N2": {"Vzz_1e21_V_per_m2": -7.38, "asymmetry": 0.47, "isotope": "14N", "quadrupole_coupling_size_MHz": 3.65, "highest_NQR_line_MHz": 3.16}, "N3": {"Vzz_1e21_V_per_m2": -5.87, "asymmetry": 0.74, "isotope": "14N", "quadrupole_coupling_size_MHz": 2.9, "highest_NQR_line_MHz": 2.71}, "S": {"Vzz_1e21_V_per_m2": 18.3, "asymmetry": 0.86, "isotope": "33S", "quadrupole_coupling_size_MHz": 30.8, "highest_NQR_line_MHz": 17.2}, "Cl": {"Vzz_1e21_V_per_m2": 35.1, "asymmetry": 0.13, "Vzz_axis": "towards a neighbouring C", "isotope": "35Cl", "quadrupole_coupling_size_MHz": 69.4, "highest_NQR_line_MHz": 34.8}}}, "ground_state": {"method": "r²SCAN+rVV10", "program": "dft", "energy_above_hull_meV_per_atom": 173, "magnetic_order": "none"}, "notes_on_the_results": {"notes": ["By Löwdin's projections, Cl's p orbital along the axis of Vzz holds 1.27 electrons, and the two across it 1.93 each on average. These counts move charge from anions to cations, so they compare only between sites with like neighbours, and to about 0.03 electron. In our tests such counts followed large changes of a gradient, but not always those of about 10%.", "Where the asymmetry is near 1, Vzz's sign and axis say little.", "The remaining notes are on the crystal's structure and ground state.", "Its volume ends 8% smaller than in the measured structure from which it began. The calculation leaves out thermal and zero-point expansion."]}, "run_times": {"this_property": ["r²SCAN+rVV10 single point with electric field gradients (70 atoms, 72 k-points): 41 s on 16 vCPUs (AMD EPYC).", "r²SCAN+rVV10 single point (70 atoms, 72 k-points): 59 s on 16 vCPUs (AMD EPYC).", "Together these used 27 vCPU-minutes."]}}